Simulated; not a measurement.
{"material": "amorphous Zr₅₈Ta₃₀Nb₁₂ oxide", "nominal_atomic_percent": {"Nb": 3.74, "O": 68.85, "Ta": 9.35, "Zr": 18.07}, "how_its_cells_were_made": "The learned potential PET-MAD-S 1.6 cooled 6 melts of about 100 atoms (starting temperature 4000 to 4300 K) at 88 to 95 K/ps, with its pressure corrected to DFT's, to 45% of their starting temperature, and then to 300 K in a few ps. VASP, in r²SCAN+rVV10 without spin, then relaxed each glass's atoms and volume at 0 K. Springs kept the hot anions from pairing. So fast a quench leaves more disorder than a real glass has, and the composition may really crystallise or unmix.", "cells": 6, "density": {"method": "The volume that VASP's r²SCAN+rVV10 gave after the learned potential's quench.", "known_error": "It was 4% from the measured density (root mean square) in 45 oxide glasses and dense films.", "g_per_cm3": 6.21}, "thermal_conductivity": {"method": "Calculated by the harmonic theory of Allen and Feldman, in r²SCAN+rVV10 without spin, by our plane-wave PAW DFT code. That relaxed each cell's atoms again at its volume, to 0.003 eV/Å, and found its force constants by perturbation theory, at 500 eV and Γ. They were interpolated to 4×4×4 wavevectors, with the long-ranged forces of the Born charges. A mode's diffusivity sums its couplings to the others by the heat flux, and we gave that sum's delta function a Gaussian's standard deviation of 1.1 to 1.2 meV, which is four spacings of the lower half of the modes. The modes have Bose–Einstein statistics, and the structure is frozen at every temperature. Anharmonicity, the long free paths of sound waves, any electrons' heat and a film's interfaces are left out.", "known_error": "It usually reads low, and it failed its check on films. For about 55 bulk oxide glasses at room temperature, it gave a median 0.8 of the measured value, and 0.65 to 1.1 for eight in ten. About a quarter of those were measured as diffusivities, which we multiplied by our own heat capacities. For 19 oxide and nitride films the median was 0.8 too, but that range was 0.5 to 1.6, and it predicted the changes between one laboratory's films no better than assuming none. In–Zn and In–Ga–Zn oxides read 0.45 to 0.75, and no oxide of Hf or Zr could be checked. Other temperatures are nearly unchecked, and the cold values can be much lower still, as Si₃N₄'s was at 100 K.", "numerical_tests": "In tests on three to fourteen oxide cells each, other k-points, a higher cutoff or HSE06 moved the value at 300 K by under 2%. Twice the atoms moved Al₂O₃'s by 2%, and SiO₂'s by −1 ± 8%. VASP's force constants, with our own sum, agreed within 3% in two cells.", "cautions": ["Some of these results are doubtful; see the notes after them."], "at_300_k_w_per_m_k": 0.889, "its_standard_error_over_the_cells": 0.007, "by_cell_at_300_k_w_per_m_k": {"1": 0.903, "2": 0.859, "3": 0.896, "4": 0.908, "5": 0.89, "6": 0.88}, "thermal_diffusivity_at_300_k_mm2_per_s": 0.368, "by_temperature_w_per_m_k": {"100 K": 0.427, "150 K": 0.602, "200 K": 0.73, "250 K": 0.823, "300 K": 0.889, "400 K": 0.974, "500 K": 1.02, "600 K": 1.05}, "notes_on_the_results": {"cautions": ["In cells 2 and 5, some interpolated modes away from Γ are imaginary, and are left out."]}}, "minimum_thermal_conductivity": {"method": "Cahill and Pohl's formula, for comparison, with the speeds of sound from Voigt's averages of VASP's r²SCAN+rVV10 elastic constants. For those a learned potential proposed how the ions follow a strain.", "known_error": "For about 75 oxides and nitrides, the value at 300 K was a median 1.0 times the measured one, and 0.7 to 1.6 for eight in ten. Such cells' Young's moduli average about a fifth under the measured ones, so the speeds are probably a tenth low.", "longitudinal_and_transverse_speeds_km_per_s": [5.1, 2.67], "at_300_k_w_per_m_k": 0.95, "at_high_temperature_w_per_m_k": 1.1}, "thermodynamics": {"method": "Our harmonic sums over the same r²SCAN+rVV10 modes of our DFT code, at constant volume.", "known_error": "They weren't checked against measurements. They leave out anharmonicity, expansion, the glass transition and the configurational entropy.", "heat_capacity_j_per_g_k": {"100 K": 0.156, "150 K": 0.24, "200 K": 0.305, "250 K": 0.354, "300 K": 0.389, "400 K": 0.435, "500 K": 0.462, "600 K": 0.478}, "vibrational_entropy_at_300_k_j_per_k_and_mole_of_atoms": 19.2, "zero_point_energy_mev_per_atom": 70.1}, "vibrations": {"method": "Our sums over the same harmonic r²SCAN+rVV10 modes and Allen–Feldman diffusivities of our DFT code, with the cells pooled. A participation ratio is 1 where all atoms share a mode's energy equally.", "known_error": "They weren't checked against measurements. In four cells of various glasses, VASP's wavenumbers agreed within about 5 cm⁻¹ (root mean square). So small a cell describes the lowest band poorly, and overstates a localised mode's participation ratio.", "columns": ["per cent of the modes", "their mean diffusivity in mm²/s", "per cent of the conductivity at 300 K", "their mean participation ratio at Γ", "per cent of the infrared intensity at Γ, by the Born charges of every cell"], "by_wavenumber_per_cm": {"0 to 50": [1.6, 0.916, 5.3, 0.2, 0.1], "50 to 100": [6.4, 0.543, 12.4, 0.25, 0.8], "100 to 150": [8.6, 0.439, 13.2, 0.32, 1.6], "150 to 200": [9.0, 0.399, 12.2, 0.39, 3.6], "200 to 250": [9.2, 0.363, 11.0, 0.42, 6.3], "250 to 300": [8.9, 0.342, 9.6, 0.42, 10.2], "300 to 350": [7.8, 0.318, 7.3, 0.41, 10.8], "350 to 400": [7.3, 0.312, 6.4, 0.39, 10.5], "400 to 450": [7.0, 0.287, 5.2, 0.35, 10.4], "450 to 500": [6.5, 0.267, 4.2, 0.3, 9.9], "500 to 550": [5.3, 0.271, 3.2, 0.27, 7.7], "550 to 600": [4.7, 0.294, 2.8, 0.26, 6.7], "600 to 650": [4.1, 0.289, 2.2, 0.25, 7.1], "650 to 700": [3.3, 0.305, 1.6, 0.24, 4.8], "700 to 750": [2.5, 0.348, 1.3, 0.24, 3.0], "750 to 800": [2.4, 0.335, 1.0, 0.23, 2.2], "800 to 850": [2.2, 0.252, 0.6, 0.17, 1.7], "850 to 900": [1.7, 0.182, 0.3, 0.11, 1.6], "900 to 950": [1.0, 0.098, 0.1, 0.06, 0.9], "950 to 1000": [0.3, 0.016, 0.0, 0.04, 0.3]}}, "dielectric_response": {"method": "Perturbation theory in r²SCAN+rVV10 by our DFT code, on a shifted 2×2×2 mesh, with the ions' part from the harmonic modes at Γ. One soft mode can dominate that part in a cell, so these are medians over every cell.", "known_error": "These weren't themselves checked against measurements. In 356 oxide cells both constants were a median 2% above those of a method in VASP, whose static constant erred by about 25% against measured oxides. That one was 1.6 to 1.8 times too high for five of nine films with much La or Zr, and only 0.4 to 0.6 of the four highest measured constants, those of Nb₂O₅, SrTa₂O₆, LaLuO₃ and a bismuth borate.", "electronic_dielectric_constant": 4.62, "static_dielectric_constant": 22.5, "mean_born_charges_e": {"Nb": 5.66, "O": -2.54, "Ta": 6.11, "Zr": 5.36}}, "run_times": ["r²SCAN+rVV10 relaxation, perturbation theory with a field and Allen–Feldman sums in our DFT code, 6 runs (96 to 103 atoms): 469 to 710 s each on 16 vCPUs (AMD EPYC)."]}